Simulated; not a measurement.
{"formula": "Au4InAl", "space_group": "C2/m", "property": "plasma frequency and Fermi velocity", "method": {"name": "r²SCAN", "program": "The DFT code and BoltzTraP2 26.3.1", "known_error": "In our tests on 28 metals, its plasma frequencies missed the measured ones by 13% in the median and were mostly too high, most of all in the magnets Fe and FeSn, at 1.7 and 2.6 times the measured."}, "notes": ["BoltzTraP2 interpolated the bands from 518 irreducible k-points. The sums over the Fermi surface are at 300 K, without spin–orbit coupling. The plasma frequency is Drude's, unscreened. All electrons are taken to have one mean free path λ, which isn't calculated. Correlations that make electrons heavier are left out."], "structure": {"cell": {"a": 5.063, "b": 5.014, "c": 8.474, "beta": 91.65}, "sites": [["Au", "4i", 0.0264, 0, 0.3427], ["Au", "4i", 0.4862, 0, 0.8248], ["In", "2a", 0, 0, 0], ["Al", "2d", 0, 0.5, 0.5]], "relaxed_in": "r²SCAN", "starting_structure": "a calculated one from the Alexandria database"}, "values": {"plasma_frequency_eV": 7.32, "rms_fermi_velocity_1e5_m_per_s": 11.7, "resistivity_times_mean_free_path_1e-16_ohm_m2": 11.4, "lowest_plasma_frequency_eV": 7.05, "highest_plasma_frequency_eV": 7.47, "resistivity_times_mean_free_path_along_best_axis_1e-16_ohm_m2": 11.1, "resistivity_times_mean_free_path_along_worst_axis_1e-16_ohm_m2": 12.1}, "ground_state": {"method": "r²SCAN", "program": "dft", "energy_above_hull_meV_per_atom": 48, "magnetic_order": "none"}, "notes_on_the_results": {"notes": ["The plasma frequency is 7.47 eV along b, 7.44 at 9° from a and 7.05 at 9° from the normal to the ab plane, with a root mean square of 7.32. On their own k-mesh, these sums have 0.27 states per eV and atom at the Fermi level.", "The resistivity times λ is 11.1 × 10⁻¹⁶ Ω m² at 12° from a, 11.2 along b and 12.1 at 12° from the normal to the ab plane, with a harmonic mean of 11.4."]}, "run_times": {"this_property": ["r²SCAN single point with band energies (6 atoms, 432 k-points, bands at 185 k-points): 10 s on 4 vCPUs (AMD EPYC).", "r²SCAN single point with band energies, 2 runs (6 atoms, 432 k-points): 9 s (bands at 518 k-points) and 10 s (bands at 320 k-points) on 16 vCPUs (AMD EPYC).", "BoltzTraP2, band interpolation and Boltzmann transport, 2 runs (6 atoms, 4 bands): 8 s (185 irreducible k-points) and 10 s (518 irreducible k-points) on 4 vCPUs (AMD EPYC).", "Together these used 6.9 vCPU-minutes."]}}